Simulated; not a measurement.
{"formula": "CaLaAuSe3", "space_group": "Cmcm", "property": "electric field gradients and quadrupole couplings", "method": {"name": "r²SCAN+rVV10", "program": "dft", "known_error": "These runs use's own PAW data, which differ from the ground state's."}, "notes": ["The gradients are for atoms at rest. Vzz is the tensor's principal value of largest size. A coupling is the size of eQVzz/h, for the isotope's tabulated quadrupole moment Q (Stone, IAEA, INDC(NDS)-0833, 2021). A site's number counts its element's sites in the structure's order.", "Spin–orbit coupling is left out, which can move the gradients at and beside Au. In our tests it moved some heavy elements' by next to nothing, and Bi's in Bi₂Se₃ by over half.", "The remaining notes are on the crystal's structure and ground state.", "The gap in r²SCAN+rVV10 is typically 20 to 30% too narrow, by our tests."], "caution": "Some of these results are doubtful; see the notes after them.", "values": {"sites": {"Ca": {"Vzz_1e21_V_per_m2": -1.46, "asymmetry": 0.08, "isotope": "43Ca", "quadrupole_coupling_size_MHz": 1.44, "highest_NQR_line_MHz": 0.308}, "La": {"Vzz_1e21_V_per_m2": 2.12, "asymmetry": 0.4, "isotope": "139La", "quadrupole_coupling_size_MHz": 10.5, "highest_NQR_line_MHz": 2.22}, "Au": {"Vzz_1e21_V_per_m2": 10.9, "asymmetry": 0.81, "Vzz_axis": "along a", "isotope": "197Au", "quadrupole_coupling_size_MHz": 144, "highest_NQR_line_MHz": 79.7}, "Se1": {"Vzz_1e21_V_per_m2": -16.2, "asymmetry": 0.44}, "Se2": {"Vzz_1e21_V_per_m2": 21.0, "asymmetry": 0.0}}}, "structure": {"cell": {"a": 4.12, "b": 13.526, "c": 11.038}, "sites": [["Ca", "4c", 0, 0.2387, 0.25], ["La", "4a", 0, 0, 0], ["Au", "4c", 0, 0.5275, 0.25], ["Se", "4c", 0, 0.9007, 0.25], ["Se", "8f", 0, 0.3481, 0.5716]], "relaxed_in": "r²SCAN+rVV10", "starting_structure": "a calculated one from the Alexandria database"}, "ground_state": {"method": "r²SCAN+rVV10", "program": "dft", "energy_above_hull_meV_per_atom": 129, "magnetic_order": "none"}, "notes_on_the_results": {"notes": ["By Löwdin's projections in the DFT code, Au's d orbitals hold 9.71 electrons, and dxy + dx²−y² − (dxz + dyz)/2 − dz² is −0.03, with z along the axis of Vzz. These counts move charge from anions to cations, so they compare only between sites with like neighbours, and to about 0.03 electron. A positive imbalance makes Vzz more positive, but uneven p orbitals, which aren't counted, often outweigh it.", "The gradient at Au is less sure than the known error says. Those of linear gold(I) were 11 to 38% too small, and those of square-planar gold(III) up to 1.9 mm/s off, most of all where the measured one is near zero.", "Where the asymmetry is near 1, Vzz's sign and axis say little."]}, "run_times": {"this_property": ["r²SCAN+rVV10 single point with electric field gradients (12 atoms, 144 k-points): 56 s on 4 vCPUs (Intel Xeon).", "r²SCAN+rVV10 single point (12 atoms, 144 k-points): 41 s on 4 vCPUs (AMD EPYC).", "Together these used 6.5 vCPU-minutes."]}}